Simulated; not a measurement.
{"step": "Co(tmeda)Cl2* + B* → Co(tmeda)Cl* + BCl*", "abbreviations": {"tmeda": "tetramethylethylenediamine, C6H16N2"}, "face": "Co(0001)", "about": "Part of a network of reactions for the thermal atomic layer deposition of Co on itself. The slab was cut from the crystal at rev-vdW-DF2's lattice (a = 2.478, c = 4.003 Å), and is 6.0 Å thick, with its lowest 50% of atoms held. It's a magnet in rev-vdW-DF2, with up to 1.7 μB on an atom, and the learned potentials that proposed its structures take no spin. In rev-vdW-DF2's tests of this slab with Cl, CO and an adatom, a finer k-mesh than the energies' moved an energy of adsorption by up to 0.02 eV (1.2%), a wider cell (where the site was the same) by 0.01 eV (0.7%), and more held layers by 0.02 eV (0.9%), where the percentages are of those energies' mean size. r²SCAN+rVV10 makes the clean slab a stronger magnet than rev-vdW-DF2 does (1.80 μB an atom against 1.67), and can stand apart on it: counted from CH₄ and H₂, it puts a C atom 0.67 eV higher, against at most 0.13 on the pure metals without spin.", "method": "Plane-wave PAW DFT in our DFT code. rev-vdW-DF2 made the structures and vibrations, from starts that learned potentials proposed, and r²SCAN+rVV10, optB88-vdW and RPBE are single points on those structures. optB88-vdW is close kin to rev-vdW-DF2, so their agreement shows little, and RPBE has no dispersion, so it binds large fragments too weakly. A star marks what is adsorbed. Each fragment is alone in its cell on a clean face, where a film that grows is crowded and rough. Energies are electronic, with no zero-point energy unless they say so. The slab is Co100, with its lowest 50 atoms held, in a cell of 1.33 nm² by 25 Å, with a dipole correction. Its k-mesh is 2×2 shifted for structures and 2×2 shifted for energies, which are extrapolated from a Gaussian smearing of 0.2 eV. Each energy had a search for lower electronic states. rev-vdW-DF2's also tested for a magnet, and the other methods have spin only where it found one. Wavenumbers are with the slab held still, so by the reduced mass the stretch of a bond to one of its atoms is too low, by up to about half where that atom is much the lighter. Reactants and products are each at their lowest found, and apart, from runs that aren't among those timed here. For a metal complex that any cycle doses, a whole silane, H2, O2, O3 and N2O, that is only among the forms in which it lands from the gas. Atoms count as bonded within 1.22 times the sum of their covalent radii plus 0.1 Å, and hollows of different stacking aren't told apart.", "search": "The learned potential PET-MAD began 18 scans and 40 guesses with the bonds half made, and refined the lowest, which it also tried at 24 other places. Another learned potential climbed from 32 copies of the lowest tops. A second search began from a low pose of Co(tmeda)Cl2* that DFT had relaxed. DFT tried 1 of the lowest paths, and a lower one may exist. Moves between sites and conformers are taken to be faster than the step. One calculator jumped between all these structures, which is the likely cause of any warning on its trajectory's energy.", "known_errors": ["Against 15 barriers of small molecules on Ru, Rh, Ir and NiAl, derived from measurements (three are those of functionals that match molecular beams, one of them RPBE), the mean absolute error was 0.41 eV (46% of the mean size) in rev-vdW-DF2, 0.50 (55%) in r²SCAN+rVV10, 0.35 (39%) in optB88-vdW and 0.16 (18%) in RPBE. On average rev-vdW-DF2 put the 7 from the gas 0.56 eV (77%) too low, the 5 splittings on the surface 0.29 eV (31%) too low and the 3 recombinations 0.28 eV (22%) too high. In rev-vdW-DF2, 29 differences between them of over 0.2 eV (0.87 on average) were 58% off, and 86% had the right sign. So rev-vdW-DF2 missed our pass mark (0.2 eV and 25%, with differences under 50% off and 85% right in sign). RPBE met it. Trends between faces are barely tested. No measured case had a halogen, a precursor or a large ligand, or was on Mo or a silicide.", "In all 26 whole reactions that were checked against tabulated enthalpies (of metal halides, carbonyls and RuO₄), all four methods put the way from the gaseous precursor to the film too far uphill, by a mean 1.6 to 1.9 eV a molecule (47% to 57% of the mean size). Their spread doesn't show this error, and how it's shared among the steps is unknown.", "A random 162 steps were searched again on PET-MAD alone, about three times as hard and from another seed. In rev-vdW-DF2 its top was over 0.1 eV lower (about 14% of a typical barrier) in 24, and that much higher in 11. Only 10 of the lower ones were converged saddles that lead to the products, and those were at most 0.5 eV lower.", "As a test of the program alone, VASP made r²SCAN+rVV10 single points on the same structures for 1099 steps of smaller fragments without spin. Its barriers differed from our DFT code's by a mean 0.004 eV (0.6% of their mean size), and by at most 0.03."], "outcome": "On the lowest proposed path DFT couldn't converge this step's saddle, so the barrier is only an estimate, which may be too high or too low. The top is no stationary point: DFT relaxed it with its reacting coordinates held where PET-MAD's path was highest, and with springs on any other bond within the adsorbate that was about to part. ", "reaction_energy_eV": {"rev-vdW-DF2": -0.28, "r²SCAN+rVV10": -0.03, "optB88-vdW": -0.3, "RPBE": -0.61, "range": "0.58 eV, 190% of their mean size (0.27 eV without RPBE)", "signs": "too near zero to tell"}, "in_rev-vdW-DF2": {"apart": {"Co(tmeda)Cl2*": "Co to 2 Co; Cl to 3 Co (×2)", "B*": "B to 3 Co", "Co(tmeda)Cl*": "Co to 3 Co; Cl to 1 Co", "BCl*": "B to 3 Co"}, "at_the_top": {"bonds_to_the_slab_Å": {"Co1–Co(s)": [2.33, 2.44], "Cl26–Co(s)": [2.27, 2.33], "Cl27–Co(s)": [2.37], "B28–Co(s)": [1.84, 1.84, 2.25, 2.25]}, "own_bonds_Å": {"Co1–N6": 2.19, "C2–N6": 1.48, "N6–C7": 1.48, "N6–C11": 1.49, "C11–C14": 1.52, "C14–N17": 1.48, "N17–C18": 1.48, "N17–C22": 1.48, "Co1–Cl26": 2.53, "Co1–Cl27": 2.32, "Cl27–B28": 2.34}, "bader_charge_e": -0.3, "bader_charges_e": {"Co1": 0.61, "C2": 0.29, "N6": -0.94, "C7": 0.29, "C11": 0.3, "C14": 0.32, "N17": -0.94, "C18": 0.29, "C22": 0.31, "Cl26": -0.55, "Cl27": -0.52, "B28": 0.02}, "work_function_eV": {"clean": 5.22, "with_it": 3.72}, "d_band_centre_of_the_bonded_atoms_when_clean_eV": -1.39, "moment_of_the_cell_μB": {"clean": 165.6, "with_it": 165.29}, "largest_move_of_a_slab_atom_Å": 0.25}}, "notes": ["Whatever has over nine atoms other than H is in a wider cell than the rest. Each energy is taken against its own cell's clean slab.", "Past the top further bonds part, to give Co(tmeda)(BCl)* + Cl*, so the path doesn't end at the equation's products, and any backward rate follows only from detailed balance."], "doubts": ["Some of these results are doubtful; see the notes after them."], "notes_on_the_results": {"doubts": ["Co(tmeda)Cl2* is 1.76 eV higher in rev-vdW-DF2 in the lowest pose found with no bond past the usual limit.", "Co(tmeda)Cl* has a pose 0.29 eV lower in rev-vdW-DF2 that counts as broken, though its Co–Cl distance is only 2.90 Å, so its energy depends on where a bond is taken to end.", "The top changes the cell's moment by -0.3 μB in rev-vdW-DF2, but by +2.7 in r²SCAN+rVV10, so their magnetic states may differ."]}, "run_times": ["a search for a fragment's poses with the learned potential PET-MAD (127 atoms): 2,155 s on 16 vCPUs (AMD EPYC).", "a search for a step's saddles with the learned potential PET-MAD, 2 runs (128 atoms): 5,203 to 6,530 s each on 16 vCPUs (Intel Xeon).", "rev-vdW-DF2 search for a saddle and its ends in our DFT code, with the learned potential PET-MAD choosing the steps, 3 runs (128 atoms): 6,241 to 21,814 s each on 16 vCPUs (AMD EPYC, Intel Xeon).", "rev-vdW-DF2 relaxation of a slab in our DFT code (100 atoms): 225 s on 16 vCPUs (AMD EPYC).", "rev-vdW-DF2 single point on a slab in our DFT code, with a search for lower electronic states, 3 runs (100 to 128 atoms): 536 to 685 s each on 16 vCPUs (Intel Xeon).", "r²SCAN+rVV10 single point on a slab in our DFT code, with a search for lower electronic states, 2 runs (100 to 128 atoms): 836 to 1,034 s each on 16 vCPUs (AMD EPYC, Intel Xeon).", "optB88-vdW single point on a slab in our DFT code, with a search for lower electronic states, 2 runs (100 to 128 atoms): 289 to 759 s each on 16 vCPUs (AMD EPYC).", "RPBE single point on a slab in our DFT code, with a search for lower electronic states, 2 runs (100 to 128 atoms): 297 to 374 s each on 16 vCPUs (AMD EPYC).", "searches for saddles and their ends with a learned potential, and not DFT (128 atoms): 26 s on one shared H100.", "rev-vdW-DF2 relaxation of a held top in our DFT code, with the learned potential PET-MAD choosing the steps (128 atoms): 486 s on 16 vCPUs (Intel Xeon).", "rev-vdW-DF2 force constants of an adsorbate by finite differences in our DFT code, 5 runs (128 atoms): 1,750 to 5,432 s each on 16 vCPUs (AMD EPYC, Intel Xeon)."]}